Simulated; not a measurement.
{"property": "capture of carriers at a defect's level", "host": "α-Al₂O₃", "formula": "Al2O3", "space_group": "R-3c", "defect": "Hf on a site of Al next to a vacancy of O", "symbol": "Hf_Al–v_O", "level": "(0/-1)", "series": ["Capture at the levels of Hf_Al–v_O in α-Al₂O₃", "Capture at the (0/-1) level of Hf_Al in α-Al₂O₃, alone and with a neighbouring defect", "Capture at the (0/-1) level of v_O in α-Al₂O₃, alone and with a neighbouring defect"], "method": "Every value is calculated by DFT, and not measured, in our plane-wave PAW DFT code. Each is under its method's name: the screened hybrid HSE06; DD-r²SCAN, which is r²SCAN with a share of 1/ε∞ = 0.322 of unscreened exact exchange; the middle-range hybrid HISS; or plain r²SCAN, whose gap is too narrow. The cell has 190 sites, on r²SCAN's lattice, with one mean-value k-point and smooth cutoffs centred on 510 eV (HSE06 and HISS) and 540 eV (DD-r²SCAN and r²SCAN). Each charge's start came from a search of many sites, shapes and spins in r²SCAN and HSE06, on an earlier build. HSE06 relaxed those starts. To find two states that a downhill path joins, one charge's structure is then given the other charge and relaxed. Each method relaxed both states at those spins, and followed each along the line through the minima, with closed shells kept unpolarised. Lower electronic states were searched for at both minima's structures, and not at the other points. The points take a looser SCF tolerance than the default, which moved a test's energy by under 0.2 meV. Where the carrier leaves its orbital on the defect, the difference of the two curves is extended as a straight line. Levels have Kumagai and Oba's correction (Phys. Rev. B 89, 195205), and count from that method's own band edges. The ions beyond the cell are added, as a second vibration that a point charge displaces, to the relaxation energies, Huang–Rhys factors, light, barriers and cross-sections. Cross-sections follow Alkauskas, Yan and Van de Walle (Phys. Rev. B 90, 075202), on each method's anharmonic curves. All take HSE06's electron–phonon coupling with the bands within 26 meV of the edge, uncorrected for the cell's charge, and a point charge's Sommerfeld factor at HSE06's harmonic mean mass. That analysis is by our own code. There is no spin–orbit coupling, dispersion term, vibrational entropy or narrowing of the gap by vibrations.", "lab_check": {"result": "This kind missed most of the marks that were set before it was compared with measurements. Only its levels passed. The figures are HSE06's, mostly for Si, Ge and GaN, and no gate oxide or silicon nitride was checked.", "levels": "Passed in HSE06 and DD-r²SCAN, and missed in the other two. 55 of 57 were found, and missed by 0.13 eV on average (10% of the gap), and by up to 0.67. DD-r²SCAN's missed by 0.13, HISS's by 0.18 and r²SCAN's by 0.28. Differences within a host missed by 0.14 eV, which is 90% of their mean size, though those over 0.2 eV had the right sign in 93% of pairs. The only three in oxides (Ga₂O₃ and ZnO) were all about 0.4 eV too shallow (34 to 71% of their depth). HSE06's gaps of GaN and AlN are 8% too narrow, and the other hybrids' 5 to 16% too wide. Oxides' gaps may be further off.", "relaxation_energies": "Missed. 20 were too large by 0.17 eV on average (53% of the measured mean), as an offset and not a factor, and the other hybrids' were larger still. In GaN about 0.07 eV of that comes from how the measured ones are defined. Changes within a host were good to 28%, and those over 0.1 eV had the right sign in 96% of pairs. Ten phonon energies were 37% too low, largely as they leave out the ions beyond the cell.", "light": "Missed. All 16 energies were too low, by 0.45 eV on average (17%; DD-r²SCAN's missed by 12% and HISS's by 11%) and by up to 1.3 in ZnO, though changes over 0.2 eV within a host all had the right sign. Ten widths in GaN were within 11% on average, but their order was unreliable.", "cross_sections": "Missed badly. 30 of 44 got a value. The 16 that release under three times their relaxation energy were off by a median factor of 10, and by up to 10⁵. The other 14 were off by a median factor of about 6,000, and by up to 10¹⁰ or more, nearly all too low, as were all 7 at attractive centres.", "barriers": "Missed. The cross-sections' own had a value for only 11, which missed by 0.02 eV on average, or as much as their size. Of the 16 classical barriers on the curves, 8 were under 0.1 eV, and the rest were 0.12 to 2.3 eV. So a high barrier or a small cross-section here doesn't show that the real capture is slow."}, "known_error": "A random sample, of 69 levels of 25 defects, was repeated in HSE06 in a cell about twice as large, at one k-point. In gaps over 2 eV the levels moved by 0.3% of the gap on average, the relaxation energies by 1.5% of their mean and the barriers by 5% of theirs. In narrower gaps those were 1.3%, 7% and 27%, the last mostly in a few cases. Cross-sections typically moved under twofold, but at worst by over 10⁵ (in Ge). By the later, fuller set of those repeats, about one in nine distances between the minima, and one in seven Huang–Rhys factors, moved by 10% or more. Searching 26 crossings in all coordinates changed their barriers by about 20% of their mean, and lowered 5 by over 0.1 eV. In a small cell, VASP's HSE06 repeated 172 sums of the two relaxation energies to 0.3% of their mean in the wider gaps, and to 0.5% in the narrower. In one more it ended in another electronic state, and was 55% higher. A barrier that rests on an extended curve is rough. Searching 61 defects again, with three times the random moves, found a lower state at 7 of their 183 stable charges (4%).", "definitions": "Q is the mass-weighted distance along the straight line from the higher charge's minimum (x = 0) to the lower's (x = 1). A charge's relaxation energy is its energy at the other's structure above its own minimum. Its phonon energy is from the cell's curvature along Q about that minimum, and its Huang–Rhys factor counts the phonons in its relaxation. A barrier on the curves is the least classical energy at which the two states meet, with the carrier at its band's edge. Tunnelling or a crossing off the line can make a real activation energy far lower, and a repulsive centre's field adds to it. Marcus's is (released − λ)²/4λ, for the mean relaxation energy λ, where the two are within twofold. A capture is inverted if it releases more than the final charge's relaxation energy. Light's energies are vertical ones, between the level and that band's edge. They're given where they lie in the gap and both charges keep the carrier on the defect, and don't show that it glows. A width is at half height, for a Gaussian. It takes one vibration along the line for all those in the cell, and so is narrower than they would give wherever soft and stiff ones both take part. A cross-section is for direct capture by many phonons alone, into one final structure, and is the coefficient over √(3kT/m), with the density-of-states mass. It leaves out capture through excited or hydrogen-like states, other vibrations, Auger capture and light, so a real one can be far larger. The carrier is taken to be in its band, though many oxides trap holes by themselves. A host's atom between the sites, with an empty site beside it, has sometimes just swung aside by about 1 Å, with its bonds whole. A small v is a vacancy.", "notes_with_values_in_HSE06_unless_they_name_another_method": ["Some of these results are doubtful; see the notes after them."], "band_gap_eV": {"HSE06": 8.11, "DD-r²SCAN": 10.15, "HISS": 9.45, "r²SCAN": 7.15}, "level_above_valence_band_eV": {"HSE06": 6.56, "DD-r²SCAN": 7.64, "HISS": 7.3, "r²SCAN": 5.73}, "distance_between_the_minima_u½Å": {"HSE06": 1.41, "DD-r²SCAN": 1.47, "HISS": 1.46, "r²SCAN": 1.41}, "longest_move_of_an_atom_Å": {"HSE06": 0.14, "DD-r²SCAN": 0.14, "HISS": 0.14, "r²SCAN": 0.15}, "part_of_each_relaxation_energy_from_ions_beyond_the_cell_eV": 0.39, "states": [{"charge": 0, "net_spin_μB": 1, "structure_in_HSE06": "One Hf lies 0.35 Å from a 6-fold site of Al, with 5 O at 2.02 to 2.34 Å. A 4-fold site of O is empty, 1.52 Å from the Hf.", "relaxation_energy_eV": {"HSE06": 1.15, "DD-r²SCAN": 1.2, "HISS": 1.2, "r²SCAN": 1.14}, "phonon_energy_meV": {"HSE06": 56, "DD-r²SCAN": 55, "HISS": 56, "r²SCAN": 56}, "Huang_Rhys_factor": {"HSE06": 17.0, "DD-r²SCAN": 18.0, "HISS": 18.0, "r²SCAN": 17.0}}, {"charge": -1, "net_spin_μB": 2, "structure_in_HSE06": "One Hf lies 0.40 Å from a 6-fold site of Al, with 5 O at 2.09 to 2.40 Å and 1 Al at 2.65 Å. A 4-fold site of O is empty, 1.46 Å from the Hf.", "relaxation_energy_eV": {"HSE06": 1.13, "DD-r²SCAN": 1.18, "HISS": 1.18, "r²SCAN": 1.13}, "phonon_energy_meV": {"HSE06": 57, "DD-r²SCAN": 56, "HISS": 56, "r²SCAN": 57}, "Huang_Rhys_factor": {"HSE06": 17.0, "DD-r²SCAN": 18.0, "HISS": 18.0, "r²SCAN": 17.0}}], "electron_capture": {"reaction": "Hf_Al–v_O(0) + e⁻ → Hf_Al–v_O(-1)", "centre": "neutral", "energy_released_eV": {"HSE06": 1.56, "DD-r²SCAN": 2.51, "HISS": 2.15, "r²SCAN": 1.42}, "barrier_on_the_curves_eV": {"HSE06": 0.04, "r²SCAN": 0.02}, "Marcus's_barrier_eV": {"HSE06": 0.04, "DD-r²SCAN": 0.36, "HISS": 0.19, "r²SCAN": 0.02}, "emitted_light_eV": {"HSE06": 0.42, "DD-r²SCAN": 1.32, "HISS": 0.96, "r²SCAN": 0.29}, "its_width_at_0_K_eV": {"DD-r²SCAN": 0.69, "HISS": 0.69}, "absorbed_light_that_frees_the_carrier_eV": {"HSE06": 2.7, "DD-r²SCAN": 3.71, "HISS": 3.35, "r²SCAN": 2.56}, "direct_multiphonon_cross_section_at_300_K_cm²": {"HSE06": 3e-16, "DD-r²SCAN": 8.6e-19, "HISS": 1.7e-17, "r²SCAN": 4.5e-16}, "its_range_among_the_hybrids_in_decades": 2.5, "in_HSE06": {"coupling_eV_per_u½Å": 0.017, "coupling_taken_at": "Hf_Al–v_O(-1)", "Sommerfeld_factor_at_300_K": 1.0, "coefficient_at_300_K_cm³_per_s": 5.6e-09, "cross_section_cm²": {"150 K": 3.9e-16, "450 K": 2.7e-16}, "its_activation_energy_near_300_K_eV": -0.01}}, "hole_capture": {"reaction": "Hf_Al–v_O(-1) + h⁺ → Hf_Al–v_O(0)", "centre": "attractive", "energy_released_eV": {"HSE06": 6.56, "DD-r²SCAN": 7.64, "HISS": 7.3, "r²SCAN": 5.73}, "barrier_rests_on_an_extended_curve_in": "HSE06, DD-r²SCAN, HISS and r²SCAN", "barrier_on_the_curves_eV": {"HSE06": "over 2.5", "DD-r²SCAN": "over 2.5", "HISS": "over 2.5", "r²SCAN": "over 2.5"}, "Marcus's_barrier_eV": {"HSE06": "over 2.5", "DD-r²SCAN": "over 2.5", "HISS": "over 2.5", "r²SCAN": "over 2.5"}, "emitted_light_eV": {"HSE06": 5.41, "DD-r²SCAN": 6.44, "HISS": 6.09, "r²SCAN": 4.59}, "its_width_at_0_K_eV": {"HSE06": 0.69, "DD-r²SCAN": 0.7, "HISS": 0.7, "r²SCAN": 0.68}, "absorbed_light_that_frees_the_carrier_eV": {"HSE06": 7.69, "DD-r²SCAN": 8.83, "HISS": 8.48, "r²SCAN": 6.86}, "doubts_on_the_cross_section": "In HSE06 the capture releases over three times its relaxation energy, where one vibration gives far too little, and other routes usually take over. An attractive centre often captures much faster through its hydrogen-like states.", "direct_multiphonon_cross_section_at_300_K_cm²": {"HSE06": "under 1e-24", "DD-r²SCAN": "under 1e-24", "HISS": "under 1e-24", "r²SCAN": "under 1e-24"}, "in_HSE06": {"coupling_eV_per_u½Å": 0.014, "coupling_taken_at": "Hf_Al–v_O(0)", "Sommerfeld_factor_at_300_K": 15.0}}, "agreement_between_methods": {"the_level_lies": {"in the gap's upper half": "HSE06, DD-r²SCAN, HISS and r²SCAN"}, "the_lower_barrier_on_the_curves_is": {"the electron's": "HSE06, DD-r²SCAN, HISS and r²SCAN"}, "the_electron's_capture_is": {"inverted": "HSE06, DD-r²SCAN, HISS and r²SCAN"}, "the_hole's_capture_is": {"inverted": "HSE06, DD-r²SCAN, HISS and r²SCAN"}, "range_of_λ_among_the_hybrids_as_percent_of_its_mean": 5}, "atoms_in_HSE06": {"orbital_that_takes_the_carrier": "By Löwdin's projections at x = 0.5 and one k-point, which can make like atoms differ, it has 64% on Hf1 (mostly d) and 8% on Al2 (mostly p), and 1% on the half of the atoms that is furthest from the defect.", "bonds_and_near_distances_that_change_most_Å_from_0_to_-1": ["Al4–O7 2.044 → 1.914", "Al2–Hf1 3.144 → 3.018", "Al1–Hf1 2.903 → 2.780", "Al3–Al1 3.540 → 3.433", "Al1–O9 2.004 → 2.088", "Al2–O6 1.954 → 2.024", "O1–Hf1 2.023 → 2.092", "O3–Hf1 2.119 → 2.182", "O8–Al1 2.017 → 2.079"], "shortest_distances_between_a_vacancy's_neighbours_Å": ["Al–Al 2.66 → 2.63 (2.65 in the perfect crystal)", "Al–Hf 2.69 → 2.65 (2.79 in the perfect crystal)", "Al–Al 2.72 → 2.66 (2.79 in the perfect crystal)", "Al–Hf 2.90 → 2.78 (3.22 in the perfect crystal)", "Al–Hf 3.14 → 3.02 (3.50 in the perfect crystal)", "Al–Al 3.54 → 3.43 (3.50 in the perfect crystal)"], "columns": "atom | place at x = 0, in Å from the defect's middle | move to x = 1, in Å | moments at x = 0 and 1, in μB | Bader charges likewise", "nearest_atoms": ["Hf1 | 0.37 -0.58 0.31 | -0.01 0.05 -0.02 | 0.54 0.99 | 1.62 1.39", "Al1 | 0.54 1.92 -1.15 | -0.03 -0.04 0.08 | 0.09 0.17 | 1.77 1.80", "Al2 | -1.81 0.63 -1.60 | 0.07 -0.07 0.02 | 0.00 0.10 | 2.51 2.10", "O1 | -0.26 -2.39 -0.35 | -0.02 -0.03 -0.02 | 0.01 0.03 | -1.62 -1.66", "Al3 | -1.91 0.63 1.06 | 0.02 0.01 -0.01 | 0.11 0.16 | 2.49 2.44", "O2 | 2.34 -0.65 -0.37 | 0.01 0.01 0.00 | 0.03 0.03 | -1.64 -1.65", "O3 | 1.30 0.52 1.86 | 0.04 0.02 0.06 | 0.00 0.03 | -1.64 -1.67", "O4 | -0.99 -0.76 1.96 | 0.00 -0.01 0.00 | 0.05 0.05 | -1.67 -1.67", "O5 | 1.26 -2.07 1.89 | 0.01 -0.01 0.00 | 0.01 0.01 | -1.68 -1.69", "O6 | -2.58 1.86 -0.29 | 0.00 0.01 0.01 | 0.00 0.01 | -1.76 -1.76", "O7 | -1.07 -0.89 -2.42 | -0.06 -0.06 -0.12 | 0.00 0.05 | -1.73 -1.76", "O8 | 1.33 0.69 -2.54 | 0.01 -0.01 -0.01 | 0.04 0.04 | -1.74 -1.74", "O9 | 1.28 3.21 -2.48 | 0.01 0.00 0.01 | 0.00 0.00 | -1.72 -1.72", "Al4 | -1.83 -2.18 -3.82 | 0.00 -0.01 -0.01 | 0.00 0.01 | 2.59 2.58"]}, "curves_in_HSE06": {"columns": "x | Q in u½Å | the cell's energy in eV above its own minimum, of Hf_Al–v_O(0) | of Hf_Al–v_O(-1). Brackets mark a point that the curve leaves out, as one charge's electrons are changing their state there or before it, and a dash one that wasn't obtained.", "points": ["-1.87 | -2.63 | 2.599 | –", "-1.37 | -1.93 | 1.400 | –", "-0.90 | -1.26 | 0.600 | (2.484)", "-0.43 | -0.61 | 0.139 | 1.485", "0.00 | 0.00 | 0.000 | 0.737", "0.25 | 0.35 | 0.047 | 0.418", "0.50 | 0.70 | 0.187 | 0.188", "0.75 | 1.06 | 0.422 | 0.047", "1.00 | 1.41 | 0.752 | 0.000", "1.43 | 2.02 | 1.548 | 0.144", "1.88 | 2.65 | 2.677 | 0.606", "2.33 | 3.28 | (4.113) | 1.408", "2.79 | 3.93 | (5.898) | 2.610"]}, "host_crystal": {"primitive_cell_Å": ["-4.7596 0.0000 0.0000", "2.3798 -4.1219 0.0000", "-2.3798 1.3740 4.3321"], "supercell_matrix": [[-2, -3, -1], [0, 2, -1], [3, 0, -1]], "nearest_image_Å": 12.7, "means_over_directions_in_r²SCAN": {"optical_permittivity": 3.1, "static_permittivity": 10.1, "mean_longitudinal_optical_phonon_meV": 108}, "masses_of_one_band_and_valley_in_HSE06": {"electron": {"density_of_states": 0.38, "harmonic_mean": 0.38}, "hole": {"density_of_states": 2.1, "harmonic_mean": 0.9}}}, "notes_on_the_results": {"notes_with_values_in_HSE06_unless_they_name_another_method": ["In the search for starts Hf_Al–v_O(-1) had another spin within 0.1 eV, so its spin is undecided."]}, "run_times": ["HSE06 relaxation and search for lower electronic states in our DFT code, 3 runs (189 atoms): 28 to 37 s each on one H100.", "HSE06 in our DFT code: both charges' relaxations, the points of both curves, and the searches for lower electronic states (189 atoms): 235 s on one H100.", "HSE06 relaxation of the perfect supercell, and band edges in the primitive cell, in our DFT code (190 atoms): 22 s on one H200.", "HSE06 electron–phonon couplings with the band edges in our DFT code (189 atoms): 134 s on one H100.", "DD-r²SCAN in our DFT code: both charges' relaxations, the points of both curves, and the searches for lower electronic states (189 atoms): 347 s on one H100.", "DD-r²SCAN relaxation of the perfect supercell, and band edges in the primitive cell, in our DFT code (190 atoms): 14 s on one H200.", "HISS in our DFT code: both charges' relaxations, the points of both curves, and the searches for lower electronic states (189 atoms): 279 s on one H100.", "HISS relaxation of the perfect supercell, and band edges in the primitive cell, in our DFT code (190 atoms): 28 s on one H200.", "r²SCAN in our DFT code: both charges' relaxations, the points of both curves, and the searches for lower electronic states (189 atoms): 1,004 s on 32 vCPUs (Intel Xeon 6975P-C).", "r²SCAN relaxation of the perfect supercell, and band edges in the primitive cell, in our DFT code (190 atoms): 12 s on 32 vCPUs (AMD EPYC)."]}